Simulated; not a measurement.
{"formula": "Mn2V2O7", "space_group": "C2/m", "property": "Raman spectrum", "method": {"name": "harmonic modes at Γ, from force constants by displacements in r²SCAN+U, and Raman tensors by perturbation theory in PBEsol, with Placzek's formula for a powder's areas at 532 nm and 300 K, off resonance", "program": "The DFT code, with our own scripts for the modes, their symmetries and their areas", "known_error": "In our tests on 11 magnets with a gap, ten of them with a U, half of 62 measured Raman lines were met within 1.2%, and nine in ten within 3.8%."}, "notes": ["Strongest means of largest area. Widths aren't calculated, and a narrow line may stand taller.", "At third order the DFT code takes a magnet only in a GGA without a U, whose gap is usually far too narrow, and the response may then be several times too large. So the lines' areas, the permittivity and any longitudinal frequency are unsettled, and nothing that rests on them counts as a value.", "Only a few kinds of bond are examined in naming a mode's motion, so it may also stretch others.", "Scattering by magnons is left out.", "Wavevectors q are in the reciprocal axes of the conventional cell.", "The remaining notes are on the crystal's structure and ground state.", "In our tests on oxides of divalent Mn or Ni, the gap in r²SCAN with a U was mostly too narrow, by up to 1.8 eV.", "r²SCAN+U can choose the wrong magnetic order, or give one to a crystal that really has none."], "caution": "Some of these results are doubtful; see the notes after them.", "values": {"lines_allowed_by_symmetry": 15, "strongest_line_cm-1": null, "strongest_line_percent_of_area": null, "strongest_line_efficiency_1e-9_per_cm_per_sr": null, "total_efficiency_1e-9_per_cm_per_sr": null, "lines": [{"frequency_cm-1": 119, "symmetry": "Bg", "area_percent_of_strongest": null, "kinetic_energy_and_motion": "O 73%, V 23%; turns V₂O₇ groups"}, {"frequency_cm-1": 145, "symmetry": "Bg", "area_percent_of_strongest": null, "kinetic_energy_and_motion": "Mn 96%"}, {"frequency_cm-1": 172, "symmetry": "Ag", "area_percent_of_strongest": null, "kinetic_energy_and_motion": "Mn 61%, O 24%, V 15%"}, {"frequency_cm-1": 181, "symmetry": "Bg", "area_percent_of_strongest": null, "kinetic_energy_and_motion": "Mn 81%, O 16%"}, {"frequency_cm-1": 266, "symmetry": "Ag", "area_percent_of_strongest": null, "kinetic_energy_and_motion": "O 52%, Mn 25%, V 23%"}, {"frequency_cm-1": 274, "symmetry": "Ag", "area_percent_of_strongest": null, "kinetic_energy_and_motion": "O 87%; bends V₂O₇ groups"}, {"frequency_cm-1": 279, "symmetry": "Bg", "area_percent_of_strongest": null, "kinetic_energy_and_motion": "O 86%; bends V₂O₇ groups"}, {"frequency_cm-1": 326, "symmetry": "Ag", "area_percent_of_strongest": null, "kinetic_energy_and_motion": "O 65%, V 32%; bends V₂O₇ groups"}, {"frequency_cm-1": 338, "symmetry": "Bg", "area_percent_of_strongest": null, "kinetic_energy_and_motion": "O 58%, V 31%; stretches Mn–O"}, {"frequency_cm-1": 374, "symmetry": "Ag", "area_percent_of_strongest": null, "kinetic_energy_and_motion": "O 66%, V 31%; bends V₂O₇ groups"}, {"frequency_cm-1": 382, "symmetry": "Bg", "area_percent_of_strongest": null, "kinetic_energy_and_motion": "O 96%; bends V₂O₇ groups"}, {"frequency_cm-1": 481, "symmetry": "Ag", "area_percent_of_strongest": null, "kinetic_energy_and_motion": "V 54%, O 46%; stretches V–O symmetrically"}, {"frequency_cm-1": 783, "symmetry": "Ag", "area_percent_of_strongest": null, "kinetic_energy_and_motion": "O 74%, V 26%; stretches V–O"}, {"frequency_cm-1": 828, "symmetry": "Ag", "area_percent_of_strongest": null, "kinetic_energy_and_motion": "O 87%; stretches V–O"}, {"frequency_cm-1": 849, "symmetry": "Bg", "area_percent_of_strongest": null, "kinetic_energy_and_motion": "O 68%, V 31%; stretches V–O antisymmetrically"}], "optical_modes_by_where_symmetry_allows_them": {"Raman": "8Ag + 7Bg", "infrared": "6Au + 9Bu"}, "mean_electronic_permittivity_in_PBEsol": null}, "structure": {"cell": {"a": 6.583, "b": 8.743, "c": 4.983, "beta": 102.82}, "sites": [["Mn", "4g", 0, 0.311, 0], ["V", "4i", 0.2394, 0, 0.4013], ["O", "2c", 0, 0, 0.5], ["O", "4i", 0.4134, 0, 0.7189], ["O", "8j", 0.2324, 0.1624, 0.21]], "relaxed_in": "r²SCAN+U (U = 1.7 eV on Mn and 1 eV on V)", "starting_structure": "a measured one from the Crystallography Open Database"}, "ground_state": {"method": "r²SCAN+U", "program": "dft", "energy_above_hull_meV_per_atom": 0, "magnetic_order": "ferromagnetic"}, "notes_on_the_results": {"notes": ["By the unsettled areas, the line of largest area, at 828 cm⁻¹ and of symmetry Ag, has an efficiency of 161620 × 10⁻⁹ per cm and steradian, and 56% of the area of all the lines. Together, they have 288817 × 10⁻⁹ per cm and steradian.", "In the vibration at 828 cm⁻¹, with the largest move of an atom taken as 0.1 Å, the first-order changes of length include −0.02 to +0.12 Å for V–O (1.71 to 1.75 Å long, and changing most at 1.71) and −0.07 to −0.01 Å for Mn–O (2.10 to 2.25 Å long, and changing most at 2.10).", "For the three strongest lines by the unsettled areas, the sites with at least 15% of the kinetic energy are: O3 (86%) in the Ag line at 828 cm⁻¹; O2 (72%) and V (26%) in the Ag line at 783 cm⁻¹; O3 (67%) and V (31%) in the Bg line at 849 cm⁻¹. An element's sites are numbered in the structure's order.", "With a least direct gap of only 0.60 eV in PBEsol, the Raman strengths are rough, and in our test a gap of 1.2 eV gave ZnO the wrong strongest line. They grow fast as a gap narrows, so any error in the gap shows in them, and a laser of 2.33 eV that is near the real gap, or above it, gives other strengths, by resonance.", "Its harmonic spectrum, by frozen waves, has a mode of 36i cm⁻¹ at q = (1/2, 1/2, 1/2), so the crystal may distort at 0 K, and all of this is for the undistorted structure.", "The remaining notes are on the crystal's structure and ground state.", "The gap depends on the magnetic order: on the k-points of the final runs in r²SCAN+U, an order with opposed spins at +0.5 meV per Mn has a gap about 0.3 eV wider than the given order's."]}, "run_times": {"this_property": ["r²SCAN+U finite-difference Γ-point phonons with their ground state, 2 runs (11 atoms, spin-polarised): 1.9 min (160 k-points) and 10 min (640 k-points) on 16 vCPUs (AMD EPYC).", "PBEsol single point, 2 runs (11 atoms, spin-polarised): 10 s (80 k-points) and 18 s (288 k-points) on 4 vCPUs (AMD EPYC).", "PBEsol DFPT Raman tensors and χ⁽²⁾ with their ground state (11 atoms, 5×5×5 k-mesh, 8×8×8 non-uniform k-mesh for the field's response in a reduced basis, spin-polarised): 41 min on 16 vCPUs (AMD EPYC).", "PBEsol single point with band energies, 2 runs (11 atoms, 288 k-points, spin-polarised): 10 s (bands at 38 k-points) and 19 s (bands at 223 k-points) on 16 vCPUs (AMD EPYC).", "Together these used 14 vCPU-hours."]}}